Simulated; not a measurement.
{"formula": "CuScSb2S5", "space_group": "Cmc2_1", "property": "spontaneous polarisation and its reversal", "method": {"name": "r²SCAN+rVV10, with a search for a non-polar structure from which the Berry phase could be followed, at 0 K", "program": "The DFT code, with our own scripts for that search", "known_error": "In our tests on eight crystals a second program repeated the reference's energy within about 4 meV per atom, but those references all had sound paths to their crystals, and lay less than 200 meV per atom above them."}, "notes": ["The reference was relaxed with its symmetry held, and is given with its own axes, origin and order of sites.", "The search went on to far references, which take a large shear, or a shift of over 1.2 Å for some atom or 0.56 Å as a root mean square.", "References were sought only in the crystal's primitive cell. An antipolar order that needs a larger cell wasn't tried, and could lie far lower, even below the crystal.", "The values leave out spin–orbit coupling.", "The remaining notes are on the crystal's structure and ground state.", "r²SCAN+rVV10 puts Cu's and Ag's filled d levels too high, so such a compound's gap is typically 0.6 to 1.1 eV too narrow, and can close."], "caution": "Some of these results are doubtful; see the notes after them.", "structure": {"cell": {"a": 3.777, "b": 17.925, "c": 11.718}, "sites": [["Cu", "4a", 0, 0.0737, 0], ["Sc", "4a", 0, 0.2997, 0.4495], ["Sb", "4a", 0, 0.3491, 0.7845], ["Sb", "4a", 0, 0.4123, 0.1866], ["S", "4a", 0, 0.0058, 0.163], ["S", "4a", 0, 0.1524, 0.4346], ["S", "4a", 0, 0.189, 0.0922], ["S", "4a", 0, 0.2115, 0.795], ["S", "4a", 0, 0.4412, 0.395]], "relaxed_in": "r²SCAN+rVV10", "starting_structure": "a calculated one from the Alexandria database"}, "values": {"spontaneous_polarisation_μC_per_cm2": null, "switching_barrier_upper_bound_meV_per_atom": null, "polar_well_depth_upper_bound_meV_per_atom": null, "ideal_switching_field_upper_bound_MV_per_cm": null, "reference_energy_above_the_crystal_meV_per_atom": 154, "reference_structure": {"space_group": "Cmcm", "cell": {"a": 3.773, "b": 17.211, "c": 11.353}, "sites": [["Cu", "4c", 0, 0.0831, 0.25], ["Sc", "4c", 0, 0.7016, 0.25], ["Sb", "8f", 0, 0.4042, 0.0864], ["S", "4a", 0, 0, 0], ["S", "4c", 0, 0.5109, 0.25], ["S", "4c", 0, 0.8509, 0.25], ["S", "8f", 0, 0.1834, 0.1023]]}}, "ground_state": {"method": "r²SCAN+rVV10", "program": "dft", "energy_above_hull_meV_per_atom": 16, "magnetic_order": "none"}, "notes_on_the_results": {"notes": ["No polarisation or barrier is given. The reference is a non-polar structure halfway to the reversed crystal, but it has no gap, or one under 0.15 eV, in r²SCAN+rVV10 (whose gaps are usually too narrow). Each atom is taken straight to a nearby place of its kind in the reversed copy, so routes on which a group turns far, and most on which layers slide, aren't tried.", "With no path to it, a reference this high says little of how firmly the crystal is polar, and no depth is given for the polar well.", "A far one, in space group C2/c, lies 223 meV per atom above the crystal. It gives no polarisation, since it has no gap, or one under 0.15 eV, in r²SCAN+rVV10 (whose gaps are usually too narrow)."]}, "run_times": {"this_property": ["r²SCAN+rVV10 relaxation, 5 runs (18 atoms): from 19 s (120 k-points, 4 steps) to 69 s (81 k-points, 17 steps) on 16 vCPUs (Intel Xeon), summing to 3.7 min.", "r²SCAN+rVV10 single point (18 atoms, 240 k-points): 16 s on 16 vCPUs (Intel Xeon).", "Together these used 64 vCPU-minutes."]}}